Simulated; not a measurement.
{"material": "amorphous Mg₀.₇La₀.₃O₁.₁₅ on 4H-SiC", "family": "amorphous insulators on GaN and silicon carbide", "design": {"channel": "4H-SiC", "host": "Mg", "guest": "La", "share": 0.3, "nitrogen": 0}, "what": "one periodic stack of amorphous Mg₀.₇La₀.₃O₁.₁₅ and 4H-SiC(0001), with two interfaces", "formula": "La14Mg33C120H24O66Si120", "method": "Quenched from the melt with the learned potential PET-MAD, and partly relaxed in r²SCAN with the channel's inner planes held. The barriers use this stack's line-up, HSE06 edges for the channel, and dielectric-dependent PBE0 edges for the vibrating glass. The channel is two mirrored halves, whose backs are capped with hydrogen and face each other across a gap.", "check_against_measurements": {"summary": "Barriers for holes were compared with 18 photoemission values from three groups, mostly of simple oxides on GaN. A change of insulator within one group's values was 0.63 eV off, against 1.03 eV for predicting no change, but among the metal oxides alone it was hardly better than predicting no change. Barriers for electrons failed the same check (1.6 eV off, no better than no change), and oxynitrides, the interface's own dipole and the other properties are unchecked.", "properties": {"barrier for holes": {"bar": "missed, with an error in a change of 0.63 eV, where 0.5 was allowed and predicting no change gives 1.03", "least_change_taken_as_resolved": "0.65 eV"}}, "failed": {"barrier for electrons": "an error in a change of 1.63 eV, against a bar of 0.50 and 1.60 for predicting no change"}}, "known_limit": "Against 12 measured cases on GaN and SiC, ten of this method's conduction edges were within about 0.8 eV, as often high as low. MgO's was about 3 eV too low, and that of an oxide of Al and Ti 1.5 eV too high. So a change in the barrier for electrons between insulators was no better than predicting none.", "caveats": ["By our own rule, a cell is partly crystallised if its cations' strongest Bragg peak is over half a perfect crystal's. Glassy ones have 0.15 to 0.4 of it, and some lie between.", "The hybrid's gaps of these glasses can miss those of real films by about 2 eV either way. Silica's is 9.9 eV against a measured 8.9 (Afanas'ev and Stesmans, 2000), and MgO's barriers on GaN are 2.3 eV for holes and 0.1 for electrons, against a measured 1.2 and 2.8 (Supardan and colleagues, 2019)."], "why_null": "On GaN, this method put the conduction edge about 3 eV too low for MgO, and 1.5 eV too high for an oxide of Al and Ti, so it gives no barrier for electrons for insulators like those.", "quench_ps": 13.8, "partly_crystallised": false, "strongest_bragg_peak_of_the_cations": 0.247, "barriers_ev": {"electrons": null, "holes": 2.546}, "r2scan_gap_at_one_k_point_ev": 2.167, "largest_force_left_ev_angstrom": 0.042, "structure_from_learned_potential": {"lattice_angstrom": [[9.228, 5.328, 0.0], [-9.228, 5.328, 0.0], [0.0, 0.0, 45.706]], "sites_fractional": [["Si", 0.0012, 0.5021, 0.5991], ["Si", 0.1684, 0.836, 0.5981], ["Si", 0.0032, 0.0016, 0.5999], ["Si", 0.1666, 0.3337, 0.601], ["Si", 0.3329, 0.6726, 0.5982], ["Si", 0.3368, 0.169, 0.5982], ["Si", 0.4978, 0.5029, 0.6006], ["Si", 0.6668, 0.8354, 0.5996], ["Si", 0.5046, 0.0044, 0.5991], ["Si", 0.6656, 0.3358, 0.5997], ["Si", 0.8337, 0.6665, 0.5993], ["Si", 0.8344, 0.1667, 0.6001], ["C", 0.1654, 0.6687, 0.5848], ["C", 0.3358, 0.0012, 0.5852], ["C", 0.1677, 0.1682, 0.5862], ["C", 0.3318, 0.5022, 0.5865], ["C", 0.5023, 0.8364, 0.5853], ["C", 0.5009, 0.3378, 0.5857], ["C", 0.6666, 0.6677, 0.5866], ["C", 0.8359, 0.0013, 0.5862], ["C", 0.6698, 0.1706, 0.586], ["C", 0.8335, 0.5008, 0.5858], ["C", 0.0006, 0.8346, 0.5857], ["C", 0.0006, 0.334, 0.5866], ["Si", 0.1662, 0.6668, 0.5439], ["Si", 0.3338, 0.0, 0.5441], ["Si", 0.1665, 0.167, 0.5446], ["Si", 0.3329, 0.5, 0.5448], ["Si", 0.5006, 0.8339, 0.5442], ["Si", 0.5003, 0.3345, 0.5445], ["Si", 0.6663, 0.6666, 0.5448], ["Si", 0.8339, 0.0003, 0.5447], ["Si", 0.6674, 0.1674, 0.5446], ["Si", 0.8332, 0.4999, 0.5444], ["Si", 0.9999, 0.8336, 0.5443], ["Si", 0.0001, 0.3332, 0.5448], ["C", 0.1667, 0.5, 0.5308], ["C", 0.3333, 0.8333, 0.5308], ["C", 0.1667, 1.0, 0.5308], ["C", 0.3333, 0.3333, 0.5308], ["C", 0.5, 0.6667, 0.5308], ["C", 0.5, 0.1667, 0.5308], ["C", 0.6667, 0.5, 0.5308], ["C", 0.8333, 0.8333, 0.5308], ["C", 0.6667, 1.0, 0.5308], ["C", 0.8333, 0.3333, 0.5308], ["C", 0.0, 0.6667, 0.5308], ["C", 0.0, 0.1667, 0.5308], ["Si", 0.1667, 0.5, 0.4894], ["Si", 0.3333, 0.8333, 0.4894], ["Si", 0.1667, 1.0, 0.4894], ["Si", 0.3333, 0.3333, 0.4894], ["Si", 0.5, 0.6667, 0.4894], ["Si", 0.5, 0.1667, 0.4894], ["Si", 0.6667, 0.5, 0.4894], ["Si", 0.8333, 0.8333, 0.4894], ["Si", 0.6667, 1.0, 0.4894], ["Si", 0.8333, 0.3333, 0.4894], ["Si", 0.0, 0.6667, 0.4894], ["Si", 0.0, 0.1667, 0.4894], ["C", 0.1667, 0.6667, 0.4756], ["C", 0.3333, 0.0, 0.4756], ["C", 0.1667, 0.1667, 0.4756], ["C", 0.3333, 0.5, 0.4756], ["C", 0.5, 0.8333, 0.4756], ["C", 0.5, 0.3333, 0.4756], ["C", 0.6667, 0.6667, 0.4756], ["C", 0.8333, 0.0, 0.4756], ["C", 0.6667, 0.1667, 0.4756], ["C", 0.8333, 0.5, 0.4756], ["C", 0.0, 0.8333, 0.4756], ["C", 0.0, 0.3333, 0.4756], ["Si", 0.1667, 0.6667, 0.4343], ["Si", 0.3333, 0.0, 0.4343], ["Si", 0.1667, 0.1667, 0.4343], ["Si", 0.3333, 0.5, 0.4343], ["Si", 0.5, 0.8333, 0.4343], ["Si", 0.5, 0.3333, 0.4343], ["Si", 0.6667, 0.6667, 0.4343], ["Si", 0.8333, 0.0, 0.4343], ["Si", 0.6667, 0.1667, 0.4343], ["Si", 0.8333, 0.5, 0.4343], ["Si", 0.0, 0.8333, 0.4343], ["Si", 0.0, 0.3333, 0.4343], ["C", 1.0, 0.5, 0.4207], ["C", 0.1667, 0.8333, 0.4207], ["C", 0.0, 0.0, 0.4207], ["C", 0.1667, 0.3333, 0.4207], ["C", 0.3333, 0.6667, 0.4207], ["C", 0.3333, 0.1667, 0.4207], ["C", 0.5, 0.5, 0.4207], ["C", 0.6667, 0.8333, 0.4207], ["C", 0.5, 1.0, 0.4207], ["C", 0.6667, 0.3333, 0.4207], ["C", 0.8333, 0.6667, 0.4207], ["C", 0.8333, 0.1667, 0.4207], ["Si", 1.0, 0.5, 0.3792], ["Si", 0.1667, 0.8333, 0.3792], ["Si", 0.0, 0.0, 0.3792], ["Si", 0.1667, 0.3333, 0.3792], ["Si", 0.3333, 0.6667, 0.3792], ["Si", 0.3333, 0.1667, 0.3792], ["Si", 0.5, 0.5, 0.3792], ["Si", 0.6667, 0.8333, 0.3792], ["Si", 0.5, 1.0, 0.3792], ["Si", 0.6667, 0.3333, 0.3792], ["Si", 0.8333, 0.6667, 0.3792], ["Si", 0.8333, 0.1667, 0.3792], ["C", 0.1667, 0.6667, 0.3654], ["C", 0.3333, 0.0, 0.3654], ["C", 0.1667, 0.1667, 0.3654], ["C", 0.3333, 0.5, 0.3654], ["C", 0.5, 0.8333, 0.3654], ["C", 0.5, 0.3333, 0.3654], ["C", 0.6667, 0.6667, 0.3654], ["C", 0.8333, 0.0, 0.3654], ["C", 0.6667, 0.1667, 0.3654], ["C", 0.8333, 0.5, 0.3654], ["C", 0.0, 0.8333, 0.3654], ["C", 0.0, 0.3333, 0.3654], ["H", 0.1667, 0.6667, 0.342], ["H", 0.3333, 0.0, 0.342], ["H", 0.1667, 0.1667, 0.342], ["H", 0.3333, 0.5, 0.342], ["H", 0.5, 0.8333, 0.342], ["H", 0.5, 0.3333, 0.342], ["H", 0.6667, 0.6667, 0.342], ["H", 0.8333, 0.0, 0.342], ["H", 0.6667, 0.1667, 0.342], ["H", 0.8333, 0.5, 0.342], ["H", 0.0, 0.8333, 0.342], ["H", 0.0, 0.3333, 0.342], ["Si", 0.9972, 0.5009, 0.9997], ["Si", 0.1636, 0.833, 0.0], ["Si", 0.9953, 0.0005, 0.9972], ["Si", 0.1623, 0.3329, 0.0006], ["Si", 0.331, 0.667, 0.9999], ["Si", 0.3285, 0.1694, 0.9999], ["Si", 0.4946, 0.5006, 0.9991], ["Si", 0.6667, 0.835, 0.9982], ["Si", 0.4961, 0.0027, 0.0011], ["Si", 0.6636, 0.3396, 0.0003], ["Si", 0.8318, 0.6662, 0.9985], ["Si", 0.8334, 0.1689, 0.0021], ["C", 0.1647, 0.6674, 0.0138], ["C", 0.3296, 0.0016, 0.0137], ["C", 0.1609, 0.1652, 0.0133], ["C", 0.3303, 0.5007, 0.0139], ["C", 0.4996, 0.8354, 0.0127], ["C", 0.4961, 0.3351, 0.0138], ["C", 0.6651, 0.6673, 0.0123], ["C", 0.8313, 0.9998, 0.0134], ["C", 0.6642, 0.17, 0.0137], ["C", 0.832, 0.5025, 0.0136], ["C", 0.9964, 0.8343, 0.0124], ["C", 0.9985, 0.336, 0.0145], ["Si", 0.1663, 0.6666, 0.055], ["Si", 0.3325, 0.0003, 0.0551], ["Si", 0.1652, 0.1659, 0.0548], ["Si", 0.3329, 0.5, 0.055], ["Si", 0.5002, 0.8335, 0.0547], ["Si", 0.4992, 0.3337, 0.055], ["Si", 0.6666, 0.6669, 0.0544], ["Si", 0.8333, 0.9994, 0.0549], ["Si", 0.6661, 0.1674, 0.0552], ["Si", 0.8333, 0.5008, 0.055], ["Si", 0.9991, 0.8336, 0.0544], ["Si", 0.0002, 0.3342, 0.0555], ["C", 0.1667, 0.5, 0.0687], ["C", 0.3333, 0.8333, 0.0687], ["C", 0.1667, 1.0, 0.0687], ["C", 0.3333, 0.3333, 0.0687], ["C", 0.5, 0.6667, 0.0687], ["C", 0.5, 0.1667, 0.0687], ["C", 0.6667, 0.5, 0.0687], ["C", 0.8333, 0.8333, 0.0687], ["C", 0.6667, 1.0, 0.0687], ["C", 0.8333, 0.3333, 0.0687], ["C", 0.0, 0.6667, 0.0687], ["C", 0.0, 0.1667, 0.0687], ["Si", 0.1667, 0.5, 0.1102], ["Si", 0.3333, 0.8333, 0.1102], ["Si", 0.1667, 1.0, 0.1102], ["Si", 0.3333, 0.3333, 0.1102], ["Si", 0.5, 0.6667, 0.1102], ["Si", 0.5, 0.1667, 0.1102], ["Si", 0.6667, 0.5, 0.1102], ["Si", 0.8333, 0.8333, 0.1102], ["Si", 0.6667, 1.0, 0.1102], ["Si", 0.8333, 0.3333, 0.1102], ["Si", 0.0, 0.6667, 0.1102], ["Si", 0.0, 0.1667, 0.1102], ["C", 0.1667, 0.6667, 0.124], ["C", 0.3333, 0.0, 0.124], ["C", 0.1667, 0.1667, 0.124], ["C", 0.3333, 0.5, 0.124], ["C", 0.5, 0.8333, 0.124], ["C", 0.5, 0.3333, 0.124], ["C", 0.6667, 0.6667, 0.124], ["C", 0.8333, 0.0, 0.124], ["C", 0.6667, 0.1667, 0.124], ["C", 0.8333, 0.5, 0.124], ["C", 0.0, 0.8333, 0.124], ["C", 0.0, 0.3333, 0.124], ["Si", 0.1667, 0.6667, 0.1653], ["Si", 0.3333, 0.0, 0.1653], ["Si", 0.1667, 0.1667, 0.1653], ["Si", 0.3333, 0.5, 0.1653], ["Si", 0.5, 0.8333, 0.1653], ["Si", 0.5, 0.3333, 0.1653], ["Si", 0.6667, 0.6667, 0.1653], ["Si", 0.8333, 0.0, 0.1653], ["Si", 0.6667, 0.1667, 0.1653], ["Si", 0.8333, 0.5, 0.1653], ["Si", 0.0, 0.8333, 0.1653], ["Si", 0.0, 0.3333, 0.1653], ["C", 1.0, 0.5, 0.1789], ["C", 0.1667, 0.8333, 0.1789], ["C", 0.0, 0.0, 0.1789], ["C", 0.1667, 0.3333, 0.1789], ["C", 0.3333, 0.6667, 0.1789], ["C", 0.3333, 0.1667, 0.1789], ["C", 0.5, 0.5, 0.1789], ["C", 0.6667, 0.8333, 0.1789], ["C", 0.5, 1.0, 0.1789], ["C", 0.6667, 0.3333, 0.1789], ["C", 0.8333, 0.6667, 0.1789], ["C", 0.8333, 0.1667, 0.1789], ["Si", 1.0, 0.5, 0.2204], ["Si", 0.1667, 0.8333, 0.2204], ["Si", 0.0, 0.0, 0.2204], ["Si", 0.1667, 0.3333, 0.2204], ["Si", 0.3333, 0.6667, 0.2204], ["Si", 0.3333, 0.1667, 0.2204], ["Si", 0.5, 0.5, 0.2204], ["Si", 0.6667, 0.8333, 0.2204], ["Si", 0.5, 1.0, 0.2204], ["Si", 0.6667, 0.3333, 0.2204], ["Si", 0.8333, 0.6667, 0.2204], ["Si", 0.8333, 0.1667, 0.2204], ["C", 0.1667, 0.6667, 0.2342], ["C", 0.3333, 0.0, 0.2342], ["C", 0.1667, 0.1667, 0.2342], ["C", 0.3333, 0.5, 0.2342], ["C", 0.5, 0.8333, 0.2342], ["C", 0.5, 0.3333, 0.2342], ["C", 0.6667, 0.6667, 0.2342], ["C", 0.8333, 0.0, 0.2342], ["C", 0.6667, 0.1667, 0.2342], ["C", 0.8333, 0.5, 0.2342], ["C", 0.0, 0.8333, 0.2342], ["C", 0.0, 0.3333, 0.2342], ["H", 0.1667, 0.6667, 0.2576], ["H", 0.3333, 0.0, 0.2576], ["H", 0.1667, 0.1667, 0.2576], ["H", 0.3333, 0.5, 0.2576], ["H", 0.5, 0.8333, 0.2576], ["H", 0.5, 0.3333, 0.2576], ["H", 0.6667, 0.6667, 0.2576], ["H", 0.8333, 0.0, 0.2576], ["H", 0.6667, 0.1667, 0.2576], ["H", 0.8333, 0.5, 0.2576], ["H", 0.0, 0.8333, 0.2576], ["H", 0.0, 0.3333, 0.2576], ["O", 0.158, 0.3317, 0.9647], ["O", 0.7532, 0.5932, 0.7935], ["Mg", 0.1843, 0.8052, 0.8896], ["La", 0.0252, 0.7605, 0.8036], ["O", 0.6562, 0.353, 0.7004], ["O", 0.8552, 0.8955, 0.6927], ["Mg", 0.646, 0.9799, 0.6599], ["Mg", 0.9464, 0.8157, 0.7193], ["Mg", 0.3565, 0.8968, 0.8272], ["La", 0.8283, 0.3374, 0.6681], ["La", 0.5415, 0.1838, 0.8875], ["O", 0.8275, 0.459, 0.8606], ["Mg", 0.2662, 0.4819, 0.7442], ["O", 0.423, 0.1688, 0.7442], ["O", 0.3621, 0.9661, 0.9068], ["O", 0.6722, 0.8354, 0.962], ["O", 0.6641, 0.3458, 0.9643], ["O", 0.7472, 0.1154, 0.6936], ["O", 0.1655, 0.8337, 0.9642], ["Mg", 0.8307, 0.8115, 0.9374], ["O", 0.9747, 0.6498, 0.696], ["Mg", 0.6735, 0.1837, 0.9512], ["O", 0.343, 0.1644, 0.6335], ["O", 0.5916, 0.6326, 0.8468], ["La", 0.4924, 0.8323, 0.9307], ["La", 0.6526, 0.1743, 0.7364], ["La", 0.3839, 0.5388, 0.821], ["O", 0.9791, 0.9956, 0.961], ["Mg", 0.2619, 0.0668, 0.7164], ["O", 0.0016, 0.5057, 0.9639], ["O", 0.1754, 0.0628, 0.8063], ["O", 0.1196, 0.348, 0.7731], ["O", 0.4864, 0.4922, 0.9635], ["Mg", 0.3639, 0.849, 0.7162], ["Mg", 0.4965, 0.4837, 0.8845], ["La", 0.3051, 0.5327, 0.669], ["O", 0.4872, 0.5031, 0.6366], ["O", 0.1705, 0.8391, 0.6349], ["O", 0.474, 0.8126, 0.6852], ["Mg", 0.6591, 0.7549, 0.8817], ["Mg", 0.803, 0.5248, 0.7188], ["La", 0.0073, 0.1301, 0.8078], ["O", 0.8969, 0.7846, 0.8455], ["O", 0.673, 0.8421, 0.6354], ["O", 0.4223, 0.5017, 0.7113], ["O", 0.4756, 0.3322, 0.9125], ["Mg", 0.9692, 0.9292, 0.8765], ["O", 0.2651, 0.8631, 0.7871], ["Mg", 0.8497, 0.6363, 0.8781], ["Mg", 0.2662, 0.0347, 0.7721], ["O", 0.5122, 0.0064, 0.6347], ["O", 0.4932, 0.0129, 0.9646], ["Mg", 0.3487, 0.2004, 0.8284], ["O", 0.6944, 0.6137, 0.9044], ["O", 0.1631, 0.3297, 0.6369], ["O", 0.8128, 0.9185, 0.9028], ["O", 0.0078, 0.9936, 0.6366], ["Mg", 0.1964, 0.0137, 0.6568], ["Mg", 0.8251, 0.8244, 0.6533], ["O", 0.2522, 0.6589, 0.735], ["Mg", 0.7381, 0.7411, 0.8177], ["O", 0.077, 0.4057, 0.6929], ["O", 0.4426, 0.6009, 0.7685], ["O", 0.2204, 0.1652, 0.6861], ["Mg", 0.162, 0.5004, 0.9443], ["Mg", 0.0218, 0.6748, 0.9403], ["La", 0.5414, 0.4543, 0.7576], ["O", 0.833, 0.1744, 0.9665], ["O", 0.6613, 0.3389, 0.6355], ["O", 0.3207, 0.1692, 0.964], ["Mg", 0.0074, 0.6747, 0.6543], ["Mg", 0.0357, 0.5326, 0.8459], ["Mg", 0.0621, 0.5488, 0.7183], ["O", 0.8303, 0.1574, 0.6363], ["O", 0.7988, 0.9246, 0.7967], ["O", 0.8331, 0.6584, 0.9617], ["La", 0.9338, 0.1461, 0.926], ["O", 0.3257, 0.6896, 0.6334], ["O", 0.0228, 0.1146, 0.8593], ["O", 0.533, 0.917, 0.7482], ["O", 0.1697, 0.7542, 0.8475], ["O", 0.4563, 0.663, 0.8943], ["O", 0.7481, 0.6592, 0.7318], ["O", 0.9667, 0.5118, 0.8054], ["O", 0.7561, 0.1923, 0.7851], ["Mg", 0.2501, 0.5582, 0.8889], ["O", 0.469, 0.3543, 0.8007], ["O", 0.8814, 0.4207, 0.7395], ["O", 0.004, 0.7932, 0.9039], ["O", 0.2963, 0.946, 0.6887], ["O", 0.8433, 0.6722, 0.6354], ["La", 0.6151, 0.773, 0.7215], ["O", 0.3307, 0.6634, 0.9641], ["Mg", 0.3675, 0.7624, 0.7728], ["Mg", 0.6457, 0.9709, 0.7917], ["La", 0.7093, 0.3821, 0.817], ["Mg", 0.9525, 0.376, 0.7755], ["O", 0.1713, 0.4644, 0.8513], ["La", 0.4757, 0.3327, 0.6696], ["Mg", 0.3511, 0.8602, 0.6559], ["O", 0.3566, 0.3434, 0.8556], ["O", 0.1586, 0.6368, 0.9124], ["Mg", 0.6373, 0.4861, 0.9402], ["O", 0.1852, 0.3694, 0.9104], ["O", 0.4719, 0.8138, 0.8114], ["O", 0.4658, 0.1107, 0.8391], ["La", 0.0052, 0.158, 0.6779], ["Mg", 0.1719, 0.2973, 0.8707], ["O", 0.1081, 0.9435, 0.7428], ["Mg", 0.3227, 0.3302, 0.9412], ["Mg", 0.3146, 0.0051, 0.9461], ["O", 0.6962, 0.1297, 0.9124], ["O", 0.0023, 0.5106, 0.635]]}, "structure_after_r2scan": {"lattice_angstrom": [[9.228, 5.328, 0.0], [-9.228, 5.328, 0.0], [0.0, 0.0, 45.706]], "sites_fractional": [["Si", 0.0017, 0.5004, 0.599], ["Si", 0.1686, 0.8346, 0.598], ["Si", 0.0038, 0.0005, 0.5997], ["Si", 0.1664, 0.3317, 0.601], ["Si", 0.3327, 0.6709, 0.5982], ["Si", 0.3368, 0.1674, 0.5985], ["Si", 0.4985, 0.5013, 0.6008], ["Si", 0.667, 0.8338, 0.5997], ["Si", 0.5043, 0.0031, 0.5994], ["Si", 0.6661, 0.3342, 0.5997], ["Si", 0.834, 0.6647, 0.5993], ["Si", 0.8344, 0.1651, 0.5999], ["C", 0.1656, 0.6674, 0.5848], ["C", 0.3359, 0.0003, 0.5854], ["C", 0.1684, 0.1671, 0.5862], ["C", 0.3322, 0.5009, 0.5867], ["C", 0.5023, 0.8352, 0.5855], ["C", 0.5011, 0.3362, 0.586], ["C", 0.6669, 0.6663, 0.5867], ["C", 0.8359, 0.9998, 0.5862], ["C", 0.6694, 0.1689, 0.586], ["C", 0.8338, 0.4994, 0.5858], ["C", 0.0007, 0.8333, 0.5857], ["C", 0.0007, 0.3326, 0.5865], ["Si", 0.1662, 0.6667, 0.544], ["Si", 0.3339, 0.9998, 0.5443], ["Si", 0.1666, 0.1668, 0.5447], ["Si", 0.333, 0.4997, 0.545], ["Si", 0.5007, 0.8338, 0.5444], ["Si", 0.5003, 0.3342, 0.5446], ["Si", 0.6664, 0.6663, 0.5449], ["Si", 0.8339, 0.0, 0.5447], ["Si", 0.6673, 0.1671, 0.5447], ["Si", 0.8332, 0.4997, 0.5445], ["Si", 1.0, 0.8334, 0.5444], ["Si", 0.0, 0.333, 0.5449], ["C", 0.1667, 0.5, 0.5308], ["C", 0.3333, 0.8333, 0.5308], ["C", 0.1667, 1.0, 0.5308], ["C", 0.3333, 0.3333, 0.5308], ["C", 0.5, 0.6667, 0.5308], ["C", 0.5, 0.1667, 0.5308], ["C", 0.6667, 0.5, 0.5308], ["C", 0.8333, 0.8333, 0.5308], ["C", 0.6667, 1.0, 0.5308], ["C", 0.8333, 0.3333, 0.5308], ["C", 0.0, 0.6667, 0.5308], ["C", 0.0, 0.1667, 0.5308], ["Si", 0.1667, 0.5, 0.4894], ["Si", 0.3333, 0.8333, 0.4894], ["Si", 0.1667, 1.0, 0.4894], ["Si", 0.3333, 0.3333, 0.4894], ["Si", 0.5, 0.6667, 0.4894], ["Si", 0.5, 0.1667, 0.4894], ["Si", 0.6667, 0.5, 0.4894], ["Si", 0.8333, 0.8333, 0.4894], ["Si", 0.6667, 1.0, 0.4894], ["Si", 0.8333, 0.3333, 0.4894], ["Si", 0.0, 0.6667, 0.4894], ["Si", 0.0, 0.1667, 0.4894], ["C", 0.1667, 0.6667, 0.4756], ["C", 0.3333, 0.0, 0.4756], ["C", 0.1667, 0.1667, 0.4756], ["C", 0.3333, 0.5, 0.4756], ["C", 0.5, 0.8333, 0.4756], ["C", 0.5, 0.3333, 0.4756], ["C", 0.6667, 0.6667, 0.4756], ["C", 0.8333, 0.0, 0.4756], ["C", 0.6667, 0.1667, 0.4756], ["C", 0.8333, 0.5, 0.4756], ["C", 0.0, 0.8333, 0.4756], ["C", 0.0, 0.3333, 0.4756], ["Si", 0.1667, 0.6667, 0.4343], ["Si", 0.3333, 0.0, 0.4343], ["Si", 0.1667, 0.1667, 0.4343], ["Si", 0.3333, 0.5, 0.4343], ["Si", 0.5, 0.8333, 0.4343], ["Si", 0.5, 0.3333, 0.4343], ["Si", 0.6667, 0.6667, 0.4343], ["Si", 0.8333, 0.0, 0.4343], ["Si", 0.6667, 0.1667, 0.4343], ["Si", 0.8333, 0.5, 0.4343], ["Si", 0.0, 0.8333, 0.4343], ["Si", 0.0, 0.3333, 0.4343], ["C", 1.0, 0.5, 0.4207], ["C", 0.1667, 0.8333, 0.4207], ["C", 0.0, 0.0, 0.4207], ["C", 0.1667, 0.3333, 0.4207], ["C", 0.3333, 0.6667, 0.4207], ["C", 0.3333, 0.1667, 0.4207], ["C", 0.5, 0.5, 0.4207], ["C", 0.6667, 0.8333, 0.4207], ["C", 0.5, 1.0, 0.4207], ["C", 0.6667, 0.3333, 0.4207], ["C", 0.8333, 0.6667, 0.4207], ["C", 0.8333, 0.1667, 0.4207], ["Si", 1.0, 0.5, 0.3792], ["Si", 0.1667, 0.8333, 0.3792], ["Si", 0.0, 0.0, 0.3792], ["Si", 0.1667, 0.3333, 0.3792], ["Si", 0.3333, 0.6667, 0.3792], ["Si", 0.3333, 0.1667, 0.3792], ["Si", 0.5, 0.5, 0.3792], ["Si", 0.6667, 0.8333, 0.3792], ["Si", 0.5, 1.0, 0.3792], ["Si", 0.6667, 0.3333, 0.3792], ["Si", 0.8333, 0.6667, 0.3792], ["Si", 0.8333, 0.1667, 0.3792], ["C", 0.1667, 0.6667, 0.3654], ["C", 0.3333, 0.0, 0.3654], ["C", 0.1667, 0.1667, 0.3654], ["C", 0.3333, 0.5, 0.3654], ["C", 0.5, 0.8333, 0.3654], ["C", 0.5, 0.3333, 0.3654], ["C", 0.6667, 0.6667, 0.3654], ["C", 0.8333, 0.0, 0.3654], ["C", 0.6667, 0.1667, 0.3654], ["C", 0.8333, 0.5, 0.3654], ["C", 0.0, 0.8333, 0.3654], ["C", 0.0, 0.3333, 0.3654], ["H", 0.1667, 0.6667, 0.342], ["H", 0.3333, 0.0, 0.342], ["H", 0.1667, 0.1667, 0.342], ["H", 0.3333, 0.5, 0.342], ["H", 0.5, 0.8333, 0.342], ["H", 0.5, 0.3333, 0.342], ["H", 0.6667, 0.6667, 0.342], ["H", 0.8333, 0.0, 0.342], ["H", 0.6667, 0.1667, 0.342], ["H", 0.8333, 0.5, 0.342], ["H", 0.0, 0.8333, 0.342], ["H", 0.0, 0.3333, 0.342], ["Si", 0.9984, 0.4986, 0.9999], ["Si", 0.1645, 0.8306, 0.0003], ["Si", 0.9966, 0.9981, 0.9978], ["Si", 0.1639, 0.3307, 0.0008], ["Si", 0.3323, 0.6649, 0.0005], ["Si", 0.3296, 0.1666, 0.0002], ["Si", 0.4965, 0.4985, 0.9993], ["Si", 0.6675, 0.8327, 0.9986], ["Si", 0.4965, 0.9991, 0.0014], ["Si", 0.6651, 0.3362, 0.0006], ["Si", 0.8328, 0.6636, 0.999], ["Si", 0.8355, 0.1668, 0.0022], ["C", 0.1656, 0.6654, 0.014], ["C", 0.3306, 0.9993, 0.0139], ["C", 0.1624, 0.1634, 0.0135], ["C", 0.3317, 0.4985, 0.014], ["C", 0.5005, 0.833, 0.0131], ["C", 0.4974, 0.3327, 0.0138], ["C", 0.666, 0.6653, 0.0125], ["C", 0.8323, 0.9979, 0.0136], ["C", 0.6655, 0.1671, 0.0137], ["C", 0.833, 0.4998, 0.0138], ["C", 0.9977, 0.8322, 0.0127], ["C", 0.9998, 0.3341, 0.0145], ["Si", 0.1663, 0.6662, 0.055], ["Si", 0.3325, 0.9999, 0.0552], ["Si", 0.1654, 0.1656, 0.0548], ["Si", 0.3331, 0.4996, 0.055], ["Si", 0.5004, 0.8331, 0.0549], ["Si", 0.4994, 0.3334, 0.055], ["Si", 0.6667, 0.6664, 0.0544], ["Si", 0.8334, 0.9991, 0.0549], ["Si", 0.6663, 0.1669, 0.0552], ["Si", 0.8334, 0.5003, 0.055], ["Si", 0.9992, 0.8332, 0.0545], ["Si", 0.0004, 0.3339, 0.0554], ["C", 0.1667, 0.5, 0.0687], ["C", 0.3333, 0.8333, 0.0687], ["C", 0.1667, 1.0, 0.0687], ["C", 0.3333, 0.3333, 0.0687], ["C", 0.5, 0.6667, 0.0687], ["C", 0.5, 0.1667, 0.0687], ["C", 0.6667, 0.5, 0.0687], ["C", 0.8333, 0.8333, 0.0687], ["C", 0.6667, 1.0, 0.0687], ["C", 0.8333, 0.3333, 0.0687], ["C", 0.0, 0.6667, 0.0687], ["C", 0.0, 0.1667, 0.0687], ["Si", 0.1667, 0.5, 0.1102], ["Si", 0.3333, 0.8333, 0.1102], ["Si", 0.1667, 1.0, 0.1102], ["Si", 0.3333, 0.3333, 0.1102], ["Si", 0.5, 0.6667, 0.1102], ["Si", 0.5, 0.1667, 0.1102], ["Si", 0.6667, 0.5, 0.1102], ["Si", 0.8333, 0.8333, 0.1102], ["Si", 0.6667, 1.0, 0.1102], ["Si", 0.8333, 0.3333, 0.1102], ["Si", 0.0, 0.6667, 0.1102], ["Si", 0.0, 0.1667, 0.1102], ["C", 0.1667, 0.6667, 0.124], ["C", 0.3333, 0.0, 0.124], ["C", 0.1667, 0.1667, 0.124], ["C", 0.3333, 0.5, 0.124], ["C", 0.5, 0.8333, 0.124], ["C", 0.5, 0.3333, 0.124], ["C", 0.6667, 0.6667, 0.124], ["C", 0.8333, 0.0, 0.124], ["C", 0.6667, 0.1667, 0.124], ["C", 0.8333, 0.5, 0.124], ["C", 0.0, 0.8333, 0.124], ["C", 0.0, 0.3333, 0.124], ["Si", 0.1667, 0.6667, 0.1653], ["Si", 0.3333, 0.0, 0.1653], ["Si", 0.1667, 0.1667, 0.1653], ["Si", 0.3333, 0.5, 0.1653], ["Si", 0.5, 0.8333, 0.1653], ["Si", 0.5, 0.3333, 0.1653], ["Si", 0.6667, 0.6667, 0.1653], ["Si", 0.8333, 0.0, 0.1653], ["Si", 0.6667, 0.1667, 0.1653], ["Si", 0.8333, 0.5, 0.1653], ["Si", 0.0, 0.8333, 0.1653], ["Si", 0.0, 0.3333, 0.1653], ["C", 1.0, 0.5, 0.1789], ["C", 0.1667, 0.8333, 0.1789], ["C", 0.0, 0.0, 0.1789], ["C", 0.1667, 0.3333, 0.1789], ["C", 0.3333, 0.6667, 0.1789], ["C", 0.3333, 0.1667, 0.1789], ["C", 0.5, 0.5, 0.1789], ["C", 0.6667, 0.8333, 0.1789], ["C", 0.5, 1.0, 0.1789], ["C", 0.6667, 0.3333, 0.1789], ["C", 0.8333, 0.6667, 0.1789], ["C", 0.8333, 0.1667, 0.1789], ["Si", 1.0, 0.5, 0.2204], ["Si", 0.1667, 0.8333, 0.2204], ["Si", 0.0, 0.0, 0.2204], ["Si", 0.1667, 0.3333, 0.2204], ["Si", 0.3333, 0.6667, 0.2204], ["Si", 0.3333, 0.1667, 0.2204], ["Si", 0.5, 0.5, 0.2204], ["Si", 0.6667, 0.8333, 0.2204], ["Si", 0.5, 1.0, 0.2204], ["Si", 0.6667, 0.3333, 0.2204], ["Si", 0.8333, 0.6667, 0.2204], ["Si", 0.8333, 0.1667, 0.2204], ["C", 0.1667, 0.6667, 0.2342], ["C", 0.3333, 0.0, 0.2342], ["C", 0.1667, 0.1667, 0.2342], ["C", 0.3333, 0.5, 0.2342], ["C", 0.5, 0.8333, 0.2342], ["C", 0.5, 0.3333, 0.2342], ["C", 0.6667, 0.6667, 0.2342], ["C", 0.8333, 0.0, 0.2342], ["C", 0.6667, 0.1667, 0.2342], ["C", 0.8333, 0.5, 0.2342], ["C", 0.0, 0.8333, 0.2342], ["C", 0.0, 0.3333, 0.2342], ["H", 0.1667, 0.6667, 0.2576], ["H", 0.3333, 0.0, 0.2576], ["H", 0.1667, 0.1667, 0.2576], ["H", 0.3333, 0.5, 0.2576], ["H", 0.5, 0.8333, 0.2576], ["H", 0.5, 0.3333, 0.2576], ["H", 0.6667, 0.6667, 0.2576], ["H", 0.8333, 0.0, 0.2576], ["H", 0.6667, 0.1667, 0.2576], ["H", 0.8333, 0.5, 0.2576], ["H", 0.0, 0.8333, 0.2576], ["H", 0.0, 0.3333, 0.2576], ["O", 0.1615, 0.3292, 0.965], ["O", 0.7642, 0.5788, 0.7935], ["Mg", 0.1929, 0.7937, 0.8893], ["La", 0.0374, 0.7454, 0.8037], ["O", 0.6591, 0.3449, 0.7007], ["O", 0.8621, 0.8887, 0.6928], ["Mg", 0.6466, 0.9776, 0.6594], ["Mg", 0.9525, 0.8073, 0.7193], ["Mg", 0.3701, 0.8822, 0.8272], ["La", 0.8308, 0.3344, 0.6675], ["La", 0.5455, 0.1744, 0.8876], ["O", 0.8399, 0.4483, 0.8606], ["Mg", 0.2716, 0.4679, 0.7425], ["O", 0.4306, 0.1513, 0.7441], ["O", 0.365, 0.9583, 0.9072], ["O", 0.6722, 0.8326, 0.9623], ["O", 0.6672, 0.3397, 0.9646], ["O", 0.7525, 0.1101, 0.6936], ["O", 0.1671, 0.8307, 0.9645], ["Mg", 0.8314, 0.8075, 0.9389], ["O", 0.9792, 0.639, 0.6958], ["Mg", 0.6742, 0.1759, 0.9517], ["O", 0.3418, 0.1616, 0.6339], ["O", 0.6052, 0.6216, 0.8471], ["La", 0.4924, 0.8257, 0.9308], ["La", 0.6613, 0.1639, 0.7364], ["La", 0.3992, 0.5284, 0.8214], ["O", 0.9803, 0.9913, 0.9616], ["Mg", 0.263, 0.0558, 0.7171], ["O", 0.0051, 0.5035, 0.9641], ["O", 0.1892, 0.0479, 0.8064], ["O", 0.127, 0.3302, 0.7714], ["O", 0.4907, 0.4893, 0.9636], ["Mg", 0.3665, 0.8398, 0.7167], ["Mg", 0.5087, 0.4736, 0.8847], ["La", 0.308, 0.5285, 0.668], ["O", 0.4891, 0.5, 0.637], ["O", 0.1714, 0.837, 0.6349], ["O", 0.475, 0.8068, 0.685], ["Mg", 0.6684, 0.7457, 0.8821], ["Mg", 0.8089, 0.5168, 0.7189], ["La", 0.0199, 0.1147, 0.8064], ["O", 0.9105, 0.7737, 0.8452], ["O", 0.6742, 0.8394, 0.6356], ["O", 0.432, 0.4962, 0.7095], ["O", 0.4823, 0.3234, 0.9134], ["Mg", 0.9795, 0.9193, 0.8762], ["O", 0.278, 0.847, 0.7874], ["Mg", 0.8596, 0.6255, 0.878], ["Mg", 0.2786, 0.0173, 0.7722], ["O", 0.511, 0.0043, 0.6351], ["O", 0.4935, 0.0065, 0.9649], ["Mg", 0.3622, 0.1863, 0.828], ["O", 0.7045, 0.604, 0.9044], ["O", 0.1624, 0.3257, 0.6369], ["O", 0.8236, 0.911, 0.9028], ["O", 0.0094, 0.9923, 0.6365], ["Mg", 0.1967, 0.0095, 0.657], ["Mg", 0.8281, 0.8231, 0.6528], ["O", 0.2582, 0.6479, 0.7353], ["Mg", 0.7509, 0.7285, 0.8175], ["O", 0.0841, 0.398, 0.6938], ["O", 0.4456, 0.5831, 0.7683], ["O", 0.221, 0.1576, 0.6875], ["Mg", 0.1667, 0.4975, 0.9452], ["Mg", 0.0266, 0.6718, 0.9406], ["La", 0.5504, 0.4434, 0.7576], ["O", 0.8372, 0.1715, 0.9665], ["O", 0.6632, 0.3363, 0.6357], ["O", 0.321, 0.1635, 0.9644], ["Mg", 0.0091, 0.6719, 0.6539], ["Mg", 0.049, 0.5196, 0.8459], ["Mg", 0.0677, 0.5405, 0.7185], ["O", 0.8305, 0.1555, 0.6362], ["O", 0.8096, 0.9111, 0.7965], ["O", 0.835, 0.6549, 0.9623], ["La", 0.9395, 0.14, 0.9267], ["O", 0.325, 0.6864, 0.6335], ["O", 0.036, 0.1033, 0.858], ["O", 0.5432, 0.9047, 0.7484], ["O", 0.1828, 0.7404, 0.8476], ["O", 0.4657, 0.6539, 0.8946], ["O", 0.7537, 0.6511, 0.732], ["O", 0.9813, 0.4976, 0.8056], ["O", 0.7663, 0.1799, 0.785], ["Mg", 0.2595, 0.5452, 0.8893], ["O", 0.4828, 0.3414, 0.8007], ["O", 0.8869, 0.414, 0.7403], ["O", 0.0145, 0.7835, 0.9036], ["O", 0.2934, 0.9341, 0.6892], ["O", 0.844, 0.6693, 0.6356], ["La", 0.6193, 0.7617, 0.7195], ["O", 0.3337, 0.6619, 0.9646], ["Mg", 0.3791, 0.7461, 0.7728], ["Mg", 0.6569, 0.9576, 0.7912], ["La", 0.7227, 0.3689, 0.8166], ["Mg", 0.9632, 0.363, 0.7749], ["O", 0.1862, 0.4522, 0.8513], ["La", 0.4778, 0.3275, 0.6698], ["Mg", 0.3512, 0.8553, 0.6559], ["O", 0.3722, 0.3288, 0.856], ["O", 0.1699, 0.628, 0.9125], ["Mg", 0.6427, 0.4804, 0.9409], ["O", 0.1923, 0.3552, 0.9102], ["O", 0.4856, 0.7983, 0.8116], ["O", 0.4784, 0.0962, 0.839], ["La", 0.0079, 0.154, 0.6771], ["Mg", 0.1855, 0.2835, 0.8706], ["O", 0.1145, 0.9247, 0.744], ["Mg", 0.3278, 0.3257, 0.9417], ["Mg", 0.3166, 0.0007, 0.9463], ["O", 0.6945, 0.1163, 0.9131], ["O", 0.0035, 0.5075, 0.635]]}, "definitions": "The barrier for holes is the channel's valence edge less the insulator's, and that for electrons is the insulator's conduction edge less the channel's. By our own rule, the glass's valence edge passes over one filled level for every 20 anions, which in oxides usually puts it 0.2 to 0.7 eV under the highest, and with nitrogen can put it further. Its conduction edge passes over up to as many empty levels that are spread over fewer than ten atoms.", "run_times": ["r²SCAN and HSE06 on the channel's crystal (8 atoms): 8 s on 16 vCPUs (Intel Xeon).", "melt, quench and vibrations of the glass with PET-MAD, 6 runs (114 atoms): 1,351 to 1,488 s each on 4 vCPUs (Intel Xeon).", "r²SCAN relaxation of the glass in the DFT code, 6 runs (114 atoms): 117 to 315 s each on 16 vCPUs (AMD EPYC, Intel Xeon).", "levels of the glass in the DFT code, once with HSE06 and twice with dielectric-dependent PBE0, 6 runs (114 atoms): 293 to 577 s each on 16 vCPUs (AMD EPYC, Intel Xeon).", "melt and quench of the insulator on the channel with PET-MAD, 10 runs (281 atoms): 624 to 1,552 s each on 16 vCPUs (AMD EPYC, Intel Xeon).", "r²SCAN relaxation of the stack in the DFT code, 10 runs (377 atoms): 259 to 656 s each on 16 vCPUs (Intel Xeon)."]}